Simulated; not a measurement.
{"title": "Diffusion of Ag through θ-TaN, by N vacancies", "series": ["Ag in conducting nitrides, on a non-metal's site", "Guests in θ-TaN, on the N site"], "method": "Plane-wave PAW DFT in our DFT code, in a neutral periodic cell of the ideal crystal, of fixed size, at 0 K, with no zero-point energy or spin–orbit coupling. The learned potential PET-OMat-S 1.0 proposed starting structures, and gives none of the values. r²SCAN relaxed them with quicker settings: a 2×2×2 k-mesh, a smearing of 0.2 eV, coarser grids, larger cores for a host's late metals, and plane waves that fade out around 390 eV. r²SCAN's energies are single points at those structures, on a 6×6×6 mesh (interpolated from a coarser one) with that cutoff at 510 eV and a search for lower electronic and magnetic states, and are extrapolated from a smearing of 0.1 eV to none. PBEsol, RPBE and optB86b-vdW gave single points on the coarse mesh, with spin only where r²SCAN has moments and with those structures stretched to each one's own lattice, and take r²SCAN's correction for the mesh. HSE06 did likewise at r²SCAN's lattice, for r²SCAN's lowest form and highest saddle alone, though a hybrid on so coarse a mesh is unreliable in a conductor. Tantalum has 13 valence electrons.", "search": "The potential found 7 forms and tried 38 paths between them. r²SCAN then made 9 relaxations, screened the saddles that could matter by single points, and made 7 climbing-image elastic bands, from bent starts. No saddle's vibrations were calculated. The search allows one vacancy, within 5.2 Å of the guest, and at most one host atom on a wrong site, so it leaves out clusters of vacancies. This is diffusion through the perfect lattice, while in a real film grain boundaries are often much faster.", "definitions": "The migration barrier is the highest saddle of the lowest path found on which the guest can travel without end, over the defect's lowest form. The pair has to travel as a whole, so the vacancy must also get round the guest, or leave it and come back. A binding energy is positive where the two attract. The activation energies are the highest saddle over the lone guest on its site, with and without the cost of making the vacancy, and hold at low temperature while few guests are paired. But where a vacancy costs less than the binding energy, most guests on these sites are paired in equilibrium, so the one with equilibrium vacancies counts from the pair, and equals the migration barrier. Clusters aren't allowed for. A guest that prefers another sort of site has to pay that difference too. A removed host atom goes to a reservoir at either of two limits. Each is where the host meets that pure element (body-centred cubic Ta; N₂ gas) or, if that comes first, where the other element's vacancies cost nothing. Each method has its own limits, which are named as in r²SCAN. These are outer bounds, which ignore antisites, the host's other compounds and any that the guest would form. A relaxation volume is by how much the defect would swell the crystal at a fixed shape (which the bulk modulus also assumes), and directions are on the conventional cell's three axes.", "known_errors": "Against measurements, the main method's activation energies with equilibrium vacancies, taken at a pure element's chemical potential or midway between the two and not at these records' narrower limits, were 51% off on average (2.25 eV, and at worst 101% too high, for Mo in MoSi₂) for 10 cases in TiC, ZrC, NbC, NiAl, MoSi₂, TiSi₂, CoSi₂ and TiN, and 9 were too high. That misses our mark for the values. The other functionals erred alike. The cell's size and the search's limits explain a part. The rest, which wasn't tested, is probably that real samples are off stoichiometry, and diffuse by clusters of defects or along boundaries. So diffusion in a real film may be many decades faster. The barrier wasn't checked apart from the other terms. In tests, a final mesh 1.6 times as dense moved 9 barriers by 0.01 eV on average (0.4% of their size, and 0.03 eV at most), and 21 vacancies' formation energies by 0.03 eV on average (1.4% of their size, and 0.13 eV at most). Cells of twice the size moved 14 barriers by 0.09 eV on average (3.0% of their size, and 0.39 eV at most), and 12 vacancies' formation energies by 0.07 eV on average (2.3% of their size, and 0.29 eV at most). VASP in our DFT code's place moved 7 barriers by 0.01 eV on average (0.3% of their size, and 0.02 eV at most), and 4 vacancies' formation energies by 0.01 eV on average (0.3% of their size, and 0.02 eV at most). The search can miss a lower path or form. Of 53 routes that a test searched again, twice as hard and with other potentials, 4 ended with a saddle or a resting form over 0.1 eV lower, and 2 with one that much higher, by up to 23% of the barrier. Binding energies are less sure in proportion. The denser mesh moved 7 of them by 0.03 eV on average (9% of their size, and 0.06 eV at most), and the larger cells moved 10 by 0.04 eV (10%, and 0.14 eV at most).", "doubts": ["Some of these results are doubtful; see the notes after them."], "host": {"name": "θ-TaN", "structure": "WC type", "space_group": "P-6m2 (187)", "r²SCAN lattice constants, Å": [2.936, 2.936, 2.885], "r²SCAN bulk modulus, GPa": 357, "supercell": "128 sites, at least 11.54 Å from their images", "formation energy, eV per atom": {"r²SCAN": -1.33, "PBEsol": -1.33, "RPBE": -0.94, "optB86b-vdW": -1.33}, "r²SCAN mean Bader charges, e": {"Ta": 1.66, "N": -1.66}, "r²SCAN chemical potentials, in eV from the pure elements'": {"Ta-rich": {"Ta": 0.0, "N": -2.65}, "N-rich": {"Ta": -2.65, "N": 0.0}}}, "values": {"migration barrier, eV": {"r²SCAN": 3.97, "PBEsol": 3.49, "RPBE": 3.52, "optB86b-vdW": 3.59, "HSE06": 4.06}, "vacancy's formation energy, eV": {"against pure N": {"r²SCAN": 5.17, "PBEsol": 5.04, "RPBE": 4.18, "optB86b-vdW": 5.05}, "Ta-rich": {"r²SCAN": 2.52, "PBEsol": 2.37, "RPBE": 2.29, "optB86b-vdW": 2.38}, "N-rich": {"r²SCAN": 5.17, "PBEsol": 5.04, "RPBE": 4.18, "optB86b-vdW": 5.05}}, "activation energy with equilibrium vacancies, eV": {"Ta-rich": {"r²SCAN": 5.36, "PBEsol": 4.88, "RPBE": 4.77, "optB86b-vdW": 4.94}, "N-rich": {"r²SCAN": 8.01, "PBEsol": 7.55, "RPBE": 6.66, "optB86b-vdW": 7.61}}, "binding energy of the lowest pair, eV": {"r²SCAN": 1.13, "PBEsol": 0.99, "RPBE": 1.05, "optB86b-vdW": 1.03}, "activation energy at a fixed concentration of vacancies, eV": {"r²SCAN": 2.84, "PBEsol": 2.51, "RPBE": 2.48, "optB86b-vdW": 2.56}, "r²SCAN binding energy of a pair 5.09 Å apart, partly with the quicker settings, eV": 0.29, "the path's highest hop that moves the guest": {"in which": "the guest moves 2.45 Å", "its top over the lowest pair, eV": {"r²SCAN": 1.29, "PBEsol": 1.28, "RPBE": 1.23, "optB86b-vdW": 1.32}}, "directions": "That barrier is for travel within the (0 0 1) plane or any equivalent. A vacancy that goes further than 5.2 Å from the guest wasn't tried, and might open more directions at that barrier.", "migration barrier in all three dimensions (an upper bound), eV": {"r²SCAN": 4.7, "PBEsol": 4.67, "RPBE": 4.21, "optB86b-vdW": 4.61}, "agreement": "r²SCAN, PBEsol, RPBE and optB86b-vdW put the migration barrier from 3.49 to 3.97 eV, a spread of 12% of r²SCAN's value."}, "rates": {"about": "Each is log₁₀ of a rate in s⁻¹, as ν exp(−E/kT) with that functional's energy. ν is 12 THz, the frequency in a sine-shaped well of the limiting hop's r²SCAN height, length and mass. That leaves out the entropy and the number of equivalent hops, which can add two or more decades, and an error of 0.1 eV is 0.75 decades at 400 °C.", "one pair's passages over the highest saddle": {"100 °C": {"r²SCAN": -40.6, "PBEsol": -34.1, "RPBE": -34.5, "optB86b-vdW": -35.4}, "400 °C": {"r²SCAN": -16.7, "PBEsol": -13.1, "RPBE": -13.3, "optB86b-vdW": -13.8}, "800 °C": {"r²SCAN": -5.6, "PBEsol": -3.4, "RPBE": -3.5, "optB86b-vdW": -3.8}}}, "the lowest form, in r²SCAN": {"form": "The guest is on a site of N, 0.53 Å from its centre. Empty or shared sites: Ta (1.7 Å from the guest), N (3.7 Å from the guest). An atom of Ta (2.5 Å from the guest) lies off the sites, 2.16 Å from an atom of N.", "guest's nearest atoms' distances, Å": {"Ta": [2.39, 2.4, 2.45, 2.45, 2.62, 2.68], "N": [2.68, 2.75, 2.76, 2.92, 3.09]}, "guest's Bader charge, e": -0.74, "guest's Bader volume, Å³": 15.3, "guest's moment, μB": 0.0, "relaxation volume, Å³": 15.9, "atoms around the guest (x y z from it, Å)": "Ta 0.08 -1.48 1.88; Ta -1.51 1.39 -1.23; Ta 1.64 1.35 -1.22; Ta 0.49 -1.72 -1.69; Ta -1.43 1.27 1.80; Ta 1.56 1.25 1.78; N -1.42 -2.23 0.43; N 0.08 0.47 -2.71; N 1.58 -2.23 0.36; N -2.87 0.43 0.32; N 3.04 0.43 0.33; N 0.07 0.39 3.22; Ta -2.79 -1.28 -1.11; N -1.41 2.95 0.31; N 1.56 2.95 0.30; Ta 3.08 -1.26 -1.08"}, "the highest saddle, in r²SCAN": {"on a hop in which": "an atom of N moves 3.13 Å", "that atom's nearest atoms' distances, Å": {"Ta": [2.06, 2.07, 2.2, 2.21], "Ag": [2.1]}, "guest's nearest atoms' distances, Å": {"N": [2.1], "Ta": [2.37, 2.37, 2.43, 2.43, 2.47, 2.47]}, "guest's Bader charge, e": -0.69, "guest's Bader volume, Å³": 13.9, "guest's moment, μB": 0.0, "relaxation volume, Å³": 18.7, "atoms around the guest (x y z from it, Å)": "N 1.56 -1.40 -0.01; Ta -1.62 0.82 -1.52; Ta -1.62 0.82 1.53; Ta 1.69 0.85 -1.52; Ta 1.69 0.85 1.52; Ta 0.04 -1.97 1.50; Ta 0.04 -1.97 -1.50; N -1.53 2.48 0.00; N 1.54 2.50 0.00; N 0.02 -0.11 -2.93; N 0.02 -0.11 2.94; N -3.00 -0.07 0.00; N -1.46 -2.69 0.00"}, "path": {"about": "Energies here are r²SCAN's with the quicker settings, over form A, which is the lowest with the final ones. These hops can be repeated without end, and each round advances the guest by 2.54 Å along [1 2 0] on average.", "forms": {"A": {"energy, eV": 0.0, "form": "The guest is on a site of N, 0.53 Å from its centre. Empty or shared sites: Ta (1.7 Å from the guest), N (3.7 Å from the guest). An atom of Ta (2.5 Å from the guest) lies off the sites, 2.16 Å from an atom of N."}, "B": {"energy, eV": 0.15, "form": "The guest is on a site of N, 0.25 Å from its centre. Empty site: N (2.7 Å from the guest)."}}, "hops": [{"from": "B", "to": "B", "in which": "an atom of N moves 3.13 Å", "top, eV": 3.92}, {"from": "B", "to": "B", "in which": "an atom of N moves 2.97 Å", "top, eV": 3.31}, {"from": "B", "to": "B", "in which": "the guest moves 2.45 Å", "top, eV": 1.26}]}, "notes_on_the_results": {"doubts": ["In r²SCAN the guest and a vacancy on the N sites still attract by 0.29 eV when 5.09 Å apart. If that comes from the cell's size, that site's solution, binding and activation energies are off by up to as much.", "A host atom's hop limits the path, and atoms can take wrong sites well under its top. Cycles with two host atoms on wrong sites weren't tried, so the barrier is an upper bound.", "The host's atoms are arranged otherwise in the lowest pair than round the lone vacancy. The other methods take r²SCAN's choice for each, which may itself make their binding energies differ."]}, "run_times": ["r²SCAN relaxation of the perfect supercell, in our DFT code (128 atoms): 56 s on 16 vCPUs (AMD EPYC).", "r²SCAN single points at the full cutoff, on the fine mesh with a search for lower electronic states, and on the coarse mesh, in our DFT code, 6 runs (127 to 128 atoms): 532 to 1,894 s each on 16 vCPUs (AMD EPYC, Intel Xeon).", "single points in PBEsol, RPBE, optB86b-vdW, in our DFT code, 4 runs (127 to 128 atoms): 117 to 2,275 s each on 8 vCPUs (AMD EPYC).", "relaxations of a reference crystal or molecule in each functional, in our DFT code, 8 runs (1 to 4 atoms): 5 to 23 s each on 8 vCPUs (AMD EPYC).", "a search for forms and paths with the learned potential PET-OMat-S 1.0, which only proposes structures (127 atoms): 602 s on 8 vCPUs (AMD EPYC).", "a stretch of the search for the lowest path, which is many r²SCAN relaxations and elastic bands, in our DFT code, 2 runs (127 atoms): 1,594 to 3,711 s each on 16 vCPUs (AMD EPYC).", "r²SCAN single points at the full cutoff, on the fine mesh with a search for lower electronic states, and on the coarse mesh, in our DFT code (127 atoms): 1,714 s on 32 vCPUs (Intel Xeon).", "single points in HSE06, in our DFT code (127 atoms): 55 s on one H200.", "a search for single sites' forms with the learned potential PET-OMat-S 1.0, which only proposes structures, 2 runs (127 to 128 atoms): 67 to 379 s each on 4 vCPUs (AMD EPYC).", "r²SCAN relaxations of one site, in our DFT code, 2 runs (127 to 128 atoms): 54 to 98 s each on 8 vCPUs (AMD EPYC)."]}